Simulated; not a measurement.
{"material": "amorphous SiO₂/largely crystalline HfO₂ with an oxide layer of 50% Ra and 50% Th", "family": "dipole layers between amorphous silica and largely crystalline hafnia", "design": {"dopant": "Ra", "codopant": "Th", "share": 50}, "added_cations_1e14_per_cm2": {"Ra": 3.63, "Th": 3.63}, "method": "Learned potentials made this structure. NEP89 quenched the two films, and PET-MAD relaxed them, and then, with every mass set to 25 u, melted the middle of the stack at 5000 K, held it at 3200 K for 4.5 ps, cooled it to 1400 K in 9 ps and then to 100 K, and relaxed it. r²SCAN at 500 eV (PAW, Γ point, dipole correction) then relaxed it for up to 12 steps, towards 0.12 eV/Å. Atoms tagged 0 stayed where the potentials put them, and those tagged 2 moved as one body. The undoped stacks' and crystalline oxides' values were calculated beforehand in the DFT code, with the same PAW files. A threshold shift is the vacuum step of a blank, which is the same stack with a layer of HfO₂, less this stack's.", "check_against_measurements": "This method missed its check: for six elements, differences between mean shifts were 0.32 V off, where 0.25 was allowed and predicting no change gives 0.44. That supports a large change's direction, and not its size. The other quantities are unchecked. No measured shift was compared for Ra. No measured shift was compared for Th.", "limits": "There is no silicon channel, gate metal or fixed charge, and the layer was put at the interface by hand. The potentials have no explicit long-range electrostatics. PET-MAD's energies favour large dipoles more than r²SCAN's do, so it probably exaggerates differences between layers. The slab's free faces can set its gap. The melt's height is fixed by an assumed volume for each oxide, which the added thickness mostly repeats.", "note": "This is one small glass. Its step scatters from glass to glass by 0.6 to 1.2 V, depending on the layer, so only the mean of many is a prediction. A state's shares are as the DFT code divides it among the atoms, and another division would give other shares.", "zero_of_the_shifts": "The blank only adds HfO₂ to HfO₂, which should shift nothing, yet its vacuum step lies 0.26 ± 0.05 V from that of the stack with no layer, for an unknown cause. So the zero of these shifts is unsure by about that much, and those from the blank were mostly more negative than the measured ones.", "threshold_shift_of_all_cells_V": {"mean": -0.759, "standard_error": 0.076, "cells": 128, "mean_from_the_stack_with_no_layer": -0.494}, "r2SCAN": {"vacuum_step_hafnia_less_silica_eV": -0.668, "slab_gap_eV": 4.03, "highest_filled_state_shares": {"Si": 0.0, "O": 0.95, "Hf": 0.05, "Th": 0.0, "Ra": 0.0}, "lowest_empty_state_shares": {"Si": 0.02, "O": 0.58, "Hf": 0.04, "Th": 0.12, "Ra": 0.24}, "threshold_shift_V": -0.805, "largest_force_left_eV_per_angstrom": 0.072, "dopants": {"Ra": {"effective_coordination_number": 5.12, "oxygen_bond_angstrom": 2.793, "share_of_its_oxygens_on_Si": 0.16, "share_of_its_oxygens_on_Hf": 0.74}, "Th": {"effective_coordination_number": 4.9, "oxygen_bond_angstrom": 2.303, "share_of_its_oxygens_on_Si": 0.5, "share_of_its_oxygens_on_Hf": 0.44}}, "Si_O_Si_bridges": 43, "oxygens_on_one_Si": 10, "O_O_bonds": 0}, "structure_from_the_learned_potentials": {"cell_angstrom": [10.5, 10.5, 30.0], "elements": "Si Si O O O O O Si O O Si O O O Si O O O Si O O Si Si O O O O Si O O O O Si O Si O Si O Si O O O O O Si O Si Si Si O O Si Si O O O O O O Si O O O O O Si O Si Si O Si O O O O Hf O Hf Hf Hf O O O O O O Hf Hf Hf O O O Hf Hf Hf O O O O O Hf O O O O Hf Hf O O Hf O Hf O O O Hf Hf O O O Hf Hf O O Hf O Hf Hf O Hf O Hf O O O O O O O O O O O O O O O Th O Ra Th O O Th Ra O O O Th Ra O Ra O O", "tags": "00011101010000001100100100011011000111101101111110000000010110110001011022212212211211211212211211212222111122221212121212111122212211111111222211111111111111111111", "positions_angstrom": [[7.484, 8.54, 6.19], [7.099, 0.85, 6.178], [1.597, 6.34, 5.847], [10.256, 0.305, 15.874], [5.672, 7.396, 14.288], [8.566, 0.221, 11.29], [4.735, 9.194, 8.856], [8.979, 0.255, 14.843], [6.748, 2.186, 5.312], [1.131, 0.987, 11.06], [2.865, 2.581, 6.315], [6.34, 3.605, 7.422], [8.898, 7.745, 6.236], [1.711, 3.65, 5.878], [1.023, 4.974, 6.489], [5.766, 0.5, 7.078], [1.097, 6.373, 10.404], [7.726, 2.603, 10.28], [5.43, 6.338, 5.953], [4.28, 2.982, 5.675], [6.667, 0.309, 9.536], [6.027, 9.98, 8.328], [9.657, 0.68, 8.008], [9.983, 2.982, 11.263], [5.428, 6.012, 7.568], [2.886, 7.628, 7.804], [1.308, 4.886, 8.091], [5.145, 4.902, 10.83], [0.139, 8.826, 11.256], [9.919, 5.189, 6.297], [8.285, 8.074, 10.755], [8.234, 4.694, 11.97], [6.574, 5.019, 8.205], [10.076, 2.051, 8.803], [5.82, 3.424, 5.882], [1.737, 3.217, 10.029], [9.2, 9.367, 10.561], [5.03, 3.643, 11.912], [1.439, 7.83, 11.025], [6.456, 7.503, 5.524], [4.161, 2.011, 10.081], [9.563, 4.781, 9.61], [7.07, 8.876, 7.738], [3.49, 1.391, 12.49], [7.3, 1.098, 10.773], [6.478, 4.844, 9.81], [8.683, 3.878, 10.664], [4.672, 2.076, 11.608], [1.819, 1.132, 12.573], [3.097, 2.569, 7.914], [2.08, 8.963, 5.718], [1.762, 10.338, 6.549], [2.645, 7.499, 6.2], [8.332, 1.097, 7.198], [2.472, 10.2, 7.992], [7.482, 9.965, 5.378], [10.321, 6.966, 8.248], [2.586, 8.641, 10.213], [4.007, 6.961, 5.51], [0.345, 5.699, 9.152], [1.682, 10.24, 13.398], [2.395, 1.121, 5.794], [9.536, 9.946, 9.068], [3.919, 4.587, 9.762], [0.201, 0.15, 6.878], [9.241, 6.435, 7.127], [7.943, 5.784, 7.818], [0.486, 2.218, 10.21], [3.154, 8.936, 8.726], [1.188, 2.362, 13.388], [3.225, 3.16, 9.39], [5.884, 4.93, 5.226], [5.591, 4.188, 22.758], [5.593, 7.688, 22.751], [8.118, 0.695, 22.952], [0.545, 7.701, 20.666], [8.116, 7.693, 22.949], [4.334, 0.688, 24.335], [8.846, 4.248, 16.563], [9.584, 4.19, 24.347], [2.864, 7.685, 22.942], [1.524, 7.956, 18.949], [7.928, 4.243, 14.871], [0.344, 0.701, 22.754], [9.145, 1.287, 19.794], [4.613, 9.107, 19.81], [4.336, 4.186, 24.341], [0.303, 8.3, 13.687], [5.506, 0.501, 20.534], [5.624, 2.44, 24.715], [1.536, 5.887, 21.153], [0.34, 4.188, 22.764], [9.584, 7.691, 24.336], [7.995, 5.812, 19.351], [0.348, 4.331, 20.55], [3.185, 2.434, 24.77], [1.746, 9.481, 21.124], [9.802, 6.296, 20.03], [0.376, 9.443, 24.698], [2.787, 1.937, 16.977], [1.753, 9.439, 23.231], [0.342, 7.687, 22.753], [2.868, 0.691, 22.945], [3.186, 9.436, 24.756], [8.703, 5.96, 17.46], [0.21, 0.536, 20.676], [5.233, 4.454, 20.558], [1.232, 0.5, 18.877], [8.435, 5.946, 24.769], [9.588, 0.692, 24.339], [5.595, 0.698, 22.756], [1.748, 2.438, 23.244], [3.21, 9.365, 17.303], [5.624, 9.439, 24.703], [4.468, 6.235, 20.215], [7.0, 5.941, 23.24], [2.444, 2.367, 18.895], [8.116, 4.192, 22.961], [6.558, 4.332, 19.009], [3.186, 5.941, 24.767], [5.777, 7.685, 20.615], [7.003, 9.443, 23.239], [1.258, 2.447, 20.96], [6.525, 0.781, 18.866], [7.64, 2.483, 19.278], [4.199, 10.015, 14.808], [4.333, 7.686, 24.33], [1.748, 5.936, 23.243], [8.437, 9.442, 24.767], [2.76, 9.577, 19.229], [0.375, 5.943, 24.715], [7.0, 2.442, 23.246], [3.624, 0.913, 19.866], [8.035, 2.615, 17.294], [6.732, 9.489, 21.171], [3.848, 3.565, 19.552], [0.075, 4.223, 15.646], [1.205, 8.297, 15.41], [9.773, 9.25, 20.456], [7.001, 7.559, 19.013], [8.436, 2.441, 24.774], [5.624, 5.94, 24.707], [0.376, 2.438, 24.718], [2.865, 4.187, 22.958], [6.415, 2.42, 20.99], [8.952, 3.96, 19.944], [6.904, 5.92, 21.144], [7.393, 7.112, 12.581], [9.637, 6.716, 13.49], [8.878, 9.709, 18.064], [2.098, 0.115, 15.828], [1.12, 3.962, 18.751], [6.11, 8.895, 12.201], [4.272, 8.611, 13.101], [1.625, 6.101, 17.087], [1.979, 7.621, 12.532], [9.196, 9.489, 13.828], [7.578, 10.456, 15.675], [9.844, 3.734, 13.584], [5.711, 8.603, 16.594], [6.085, 1.298, 11.879], [6.214, 2.092, 15.157], [5.284, 6.258, 11.646], [8.811, 1.725, 14.113]]}, "structure_after_r2SCAN": {"cell_angstrom": [10.5, 10.5, 30.0], "elements": "Si Si O O O O O Si O O Si O O O Si O O O Si O O Si Si O O O O Si O O O O Si O Si O Si O Si O O O O O Si O Si Si Si O O Si Si O O O O O O Si O O O O O Si O Si Si O Si O O O O Hf O Hf Hf Hf O O O O O O Hf Hf Hf O O O Hf Hf Hf O O O O O Hf O O O O Hf Hf O O Hf O Hf O O O Hf Hf O O O Hf Hf O O Hf O Hf Hf O Hf O Hf O O O O O O O O O O O O O O O Th O Ra Th O O Th Ra O O O Th Ra O Ra O O", "tags": "00011101010000001100100100011011000111101101111110000000010110110001011022212212211211211212211211212222111122221212121212111122212211111111222211111111111111111111", "positions_angstrom": [[7.484, 8.54, 6.19], [7.099, 0.85, 6.178], [1.597, 6.34, 5.847], [10.261, 0.3, 15.915], [5.666, 7.444, 14.307], [8.569, 0.245, 11.273], [4.735, 9.194, 8.856], [8.973, 0.251, 14.899], [6.748, 2.186, 5.312], [1.152, 0.998, 11.065], [2.865, 2.581, 6.315], [6.34, 3.605, 7.422], [8.898, 7.745, 6.236], [1.711, 3.65, 5.878], [1.023, 4.974, 6.489], [5.766, 0.5, 7.078], [1.115, 6.389, 10.39], [7.731, 2.625, 10.279], [5.43, 6.338, 5.953], [4.28, 2.982, 5.675], [6.668, 0.324, 9.522], [6.027, 9.98, 8.328], [9.657, 0.68, 8.008], [9.988, 2.971, 11.277], [5.428, 6.012, 7.568], [2.886, 7.628, 7.804], [1.308, 4.886, 8.091], [5.123, 4.928, 10.824], [0.14, 8.843, 11.229], [9.919, 5.189, 6.297], [8.273, 8.097, 10.768], [8.251, 4.7, 11.99], [6.574, 5.019, 8.205], [10.076, 2.051, 8.803], [5.82, 3.424, 5.882], [1.728, 3.231, 10.022], [9.188, 9.378, 10.559], [5.01, 3.668, 11.902], [1.436, 7.846, 11.021], [6.456, 7.503, 5.524], [4.157, 2.023, 10.077], [9.574, 4.783, 9.626], [7.07, 8.876, 7.738], [3.497, 1.417, 12.491], [7.295, 1.117, 10.766], [6.452, 4.861, 9.804], [8.705, 3.88, 10.696], [4.675, 2.098, 11.602], [1.829, 1.15, 12.585], [3.097, 2.569, 7.914], [2.08, 8.963, 5.718], [1.762, 10.338, 6.549], [2.645, 7.499, 6.2], [8.332, 1.097, 7.198], [2.472, 10.2, 7.992], [7.482, 9.965, 5.378], [10.321, 6.966, 8.248], [2.588, 8.651, 10.21], [4.007, 6.961, 5.51], [0.348, 5.7, 9.157], [1.707, 10.247, 13.384], [2.395, 1.121, 5.794], [9.525, 9.939, 9.055], [3.9, 4.607, 9.75], [0.201, 0.15, 6.878], [9.241, 6.435, 7.127], [7.943, 5.784, 7.818], [0.486, 2.22, 10.218], [3.154, 8.936, 8.726], [1.192, 2.372, 13.403], [3.219, 3.17, 9.39], [5.884, 4.93, 5.226], [5.524, 4.244, 22.893], [5.527, 7.745, 22.886], [8.052, 0.751, 23.087], [0.477, 7.762, 20.794], [8.049, 7.749, 23.084], [4.268, 0.744, 24.47], [8.833, 4.243, 16.664], [9.518, 4.247, 24.482], [2.798, 7.741, 23.077], [1.443, 8.013, 19.078], [7.932, 4.27, 14.965], [0.277, 0.757, 22.889], [9.098, 1.365, 19.935], [4.559, 9.128, 19.893], [4.269, 4.242, 24.476], [0.302, 8.34, 13.688], [5.454, 0.55, 20.647], [5.558, 2.496, 24.85], [1.471, 5.947, 21.301], [0.273, 4.245, 22.899], [9.518, 7.748, 24.471], [7.96, 5.863, 19.445], [0.315, 4.394, 20.659], [3.118, 2.49, 24.905], [1.705, 9.526, 21.26], [9.756, 6.344, 20.15], [0.309, 9.499, 24.833], [2.782, 1.932, 17.115], [1.686, 9.495, 23.366], [0.276, 7.743, 22.888], [2.802, 0.748, 23.08], [3.119, 9.492, 24.891], [8.746, 5.961, 17.559], [0.152, 0.595, 20.806], [5.204, 4.488, 20.702], [1.177, 0.559, 19.017], [8.368, 6.002, 24.904], [9.521, 0.748, 24.474], [5.528, 0.755, 22.891], [1.682, 2.495, 23.379], [3.129, 9.393, 17.417], [5.557, 9.496, 24.838], [4.416, 6.26, 20.478], [6.934, 5.997, 23.376], [2.412, 2.408, 19.014], [8.049, 4.248, 23.096], [6.506, 4.399, 19.126], [3.119, 5.997, 24.902], [5.737, 7.733, 20.73], [6.936, 9.499, 23.374], [1.209, 2.508, 21.1], [6.466, 0.832, 18.979], [7.594, 2.538, 19.394], [4.167, 10.072, 14.887], [4.266, 7.742, 24.466], [1.681, 5.992, 23.378], [8.37, 9.498, 24.902], [2.693, 9.62, 19.349], [0.308, 5.999, 24.85], [6.934, 2.498, 23.381], [3.572, 0.937, 19.998], [7.976, 2.631, 17.402], [6.652, 9.534, 21.311], [3.852, 3.55, 19.708], [0.044, 4.21, 15.718], [1.261, 8.316, 15.369], [9.718, 9.311, 20.614], [6.926, 7.586, 19.088], [8.37, 2.497, 24.91], [5.557, 5.996, 24.842], [0.31, 2.494, 24.853], [2.798, 4.244, 23.093], [6.384, 2.461, 21.124], [8.923, 4.013, 20.012], [6.901, 5.989, 21.264], [7.347, 7.168, 12.631], [9.608, 6.782, 13.502], [8.808, 9.805, 18.202], [2.092, 0.127, 15.901], [1.132, 4.037, 18.883], [6.068, 8.926, 12.193], [4.249, 8.679, 13.174], [1.439, 6.227, 17.202], [1.972, 7.626, 12.522], [9.22, 9.546, 13.818], [7.605, 10.404, 15.736], [9.797, 3.7, 13.678], [5.618, 8.666, 16.779], [6.083, 1.319, 11.865], [6.192, 2.058, 15.289], [5.254, 6.277, 11.644], [8.773, 1.725, 14.185]]}, "run_times": ["melt and quench of 2 cells with the learned potential PET-MAD, 64 runs (164 atoms): 2,146 to 8,077 s each on 4 vCPUs (AMD EPYC, Intel Xeon).", "r²SCAN relaxation, 128 runs (164 atoms): 296 to 2,464 s each on 16 vCPUs (AMD EPYC, Intel Xeon).", "HSE06 single point, 4 runs (164 atoms): 992 to 1,272 s each on 16 vCPUs (Intel Xeon)."]}